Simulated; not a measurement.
{"formula": "NaTi2(PO4)3", "space_group": "R-3c", "property": "band gap under pressure", "method": {"name": "r²SCAN, from cells of slightly less and more volume with the shape and atoms relaxed, at 0 K", "program": "dft", "known_error": "In our tests of r²SCAN on nine mostly stiff crystals without moments, the gap's dE/d ln V was on average 1.0 eV from the measured one and its dE/dP 7 meV per GPa, though a soft crystal's error per GPa can be many times that."}, "notes": ["The remaining notes are on the crystal's structure and ground state.", "The gap in r²SCAN is typically 20 to 30% too narrow, by our tests."], "caution": "The crystal's structure or ground state is in some doubt; see the notes after the results.", "values": {"gap_slope_with_pressure_meV_per_GPa": 27.6, "gap_slope_with_log_volume_eV": -3.14, "least_direct_gap_slope_with_log_volume_eV": -2.64, "hydrostatic_bulk_modulus_GPa": 114}, "structure": {"cell": {"a": 8.541, "c": 21.722}, "sites": [["Na", "6b", 0, 0, 0], ["Ti", "12c", 0, 0, 0.1441], ["P", "18e", 0.2877, 0, 0.25], ["O", "36f", 0.0187, 0.1952, 0.1923], ["O", "36f", 0.0269, 0.1914, 0.913]], "relaxed_in": "r²SCAN", "starting_structure": "a calculated one from the Materials Project"}, "ground_state": {"method": "r²SCAN", "program": "dft", "energy_above_hull_meV_per_atom": 0, "band_gap_eV": 2.97, "magnetic_order": "none"}, "notes_on_the_results": {"notes": ["With 2% less and more volume (steps of 0.02 in ln V), and the shape and atoms relaxed, the pressure changes by +2.36 and −2.20 GPa, which is a bulk modulus of 114 GPa. Each 1% of volume changes a by 0.21% and c by 0.57%.", "The r²SCAN gap changes by +62 meV when squeezed and by −64 meV when stretched, so dE/d ln V is −3.14 eV and dE/dP is 27.6 meV per GPa.", "The least direct gap changes by +52 meV when squeezed and by −54 meV when stretched, so its dE/d ln V is −2.64 eV and its dE/dP is 23.1 meV per GPa.", "The remaining notes are on the crystal's structure and ground state.", "Learned potentials relaxed some other structures of this formula and put them higher, and DFT didn't calculate them, so one may still be lower."]}, "run_times": {"this_property": ["r²SCAN relaxation in a fixed cell, 5 runs (36 atoms, 108 k-points): from 14 s (2 steps) to 28 s (6 steps) on 16 vCPUs (AMD EPYC), summing to 1.8 min.", "r²SCAN single point with band energies, 3 runs (36 atoms, 3×3×3 k-mesh, bands at 26 k-points): 9 to 12 s each on 16 vCPUs (AMD EPYC), summing to 31 s.", "Together these used 37 vCPU-minutes."]}}